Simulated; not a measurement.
{"formula": "Y4O4S3", "space_group": "Amm2", "property": "infrared spectrum", "method": {"name": "r²SCAN, from the harmonic vibrations at Γ and the Born charges", "program": "dft", "known_error": "In our tests of r²SCAN on 200 measured infrared and Raman lines of 41 crystals, half of the frequencies were within 1.6% and nine in ten within 7%, soft ones worst, but no intensity was compared with a measurement."}, "notes": ["By symmetry, the optical modes are 3A2, seen in Raman spectra alone; and 10A1 + 10B1 + 7B2, seen in both Raman and infrared spectra.", "Only a few kinds of bond are examined in naming a mode's motion, so it may also stretch others.", "The lines are at their harmonic, transverse frequencies. Stability away from Γ wasn't calculated. Intensities are areas, averaged over directions and for a mole of the formula as it's written. A relative one has the largest as 100, and is null where symmetry forbids the line. Brackets give the direction of the field that is absorbed. Only the main shares of the kinetic energy are given.", "The remaining notes are on the crystal's structure and ground state.", "The gap in r²SCAN is typically 20 to 30% too narrow, by our tests."], "values": {"infrared_active_lines": 27, "strongest_line_cm-1": 366, "its_intensity_km_per_mol": 2189, "total_intensity_km_per_mol": 8139, "highest_polar_longitudinal_frequency_cm-1": 572, "lines": [{"frequency_cm-1": 93, "symmetry": "B1 (∥ a)", "relative_intensity": 9, "raman_active": true, "kinetic_energy": "S 81%, Y 16%"}, {"frequency_cm-1": 102, "symmetry": "B2 (∥ b)", "relative_intensity": 4, "raman_active": true, "kinetic_energy": "S 68%, Y 29%"}, {"frequency_cm-1": 123, "symmetry": "B1 (∥ a)", "relative_intensity": 0, "raman_active": true, "kinetic_energy": "Y 91%"}, {"frequency_cm-1": 124, "symmetry": "A1 (∥ c)", "relative_intensity": 0, "raman_active": true, "kinetic_energy": "Y 72%, S 18%"}, {"frequency_cm-1": 131, "symmetry": "A2", "relative_intensity": null, "raman_active": true, "kinetic_energy": "Y 89%"}, {"frequency_cm-1": 145, "symmetry": "B2 (∥ b)", "relative_intensity": 15, "raman_active": true, "kinetic_energy": "Y 52%, S 46%"}, {"frequency_cm-1": 163, "symmetry": "B2 (∥ b)", "relative_intensity": 10, "raman_active": true, "kinetic_energy": "Y 54%, S 46%"}, {"frequency_cm-1": 171, "symmetry": "B2 (∥ b)", "relative_intensity": 0, "raman_active": true, "kinetic_energy": "Y 79%, S 20%"}, {"frequency_cm-1": 176, "symmetry": "B1 (∥ a)", "relative_intensity": 2, "raman_active": true, "kinetic_energy": "Y 89%"}, {"frequency_cm-1": 196, "symmetry": "A1 (∥ c)", "relative_intensity": 15, "raman_active": true, "kinetic_energy": "S 67%, Y 31%"}, {"frequency_cm-1": 199, "symmetry": "B1 (∥ a)", "relative_intensity": 5, "raman_active": true, "kinetic_energy": "S 83%, Y 17%"}, {"frequency_cm-1": 215, "symmetry": "A2", "relative_intensity": null, "raman_active": true, "kinetic_energy": "S 92%"}, {"frequency_cm-1": 223, "symmetry": "A1 (∥ c)", "relative_intensity": 17, "raman_active": true, "kinetic_energy": "S 73%, Y 25%"}, {"frequency_cm-1": 231, "symmetry": "B1 (∥ a)", "relative_intensity": 7, "raman_active": true, "kinetic_energy": "Y 51%, S 45%"}, {"frequency_cm-1": 246, "symmetry": "A1 (∥ c)", "relative_intensity": 1, "raman_active": true, "kinetic_energy": "Y 88%"}, {"frequency_cm-1": 262, "symmetry": "A1 (∥ c)", "relative_intensity": 0, "raman_active": true, "kinetic_energy": "Y 98%"}, {"frequency_cm-1": 265, "symmetry": "B1 (∥ a)", "relative_intensity": 0, "raman_active": true, "kinetic_energy": "S 57%, Y 41%"}, {"frequency_cm-1": 353, "symmetry": "A1 (∥ c)", "relative_intensity": 0, "raman_active": true, "kinetic_energy": "O 97%", "motion": "stretches Y–O"}, {"frequency_cm-1": 355, "symmetry": "B1 (∥ a)", "relative_intensity": 60, "raman_active": true, "kinetic_energy": "O 84%", "motion": "stretches Y–O"}, {"frequency_cm-1": 366, "symmetry": "B2 (∥ b)", "relative_intensity": 100, "raman_active": true, "kinetic_energy": "O 88%", "motion": "stretches Y–O"}, {"frequency_cm-1": 383, "symmetry": "B1 (∥ a)", "relative_intensity": 48, "raman_active": true, "kinetic_energy": "O 91%", "motion": "stretches Y–O"}, {"frequency_cm-1": 384, "symmetry": "A1 (∥ c)", "relative_intensity": 5, "raman_active": true, "kinetic_energy": "O 89%", "motion": "stretches Y–O"}, {"frequency_cm-1": 416, "symmetry": "A1 (∥ c)", "relative_intensity": 1, "raman_active": true, "kinetic_energy": "S 97%", "motion": "stretches S–S"}, {"frequency_cm-1": 428, "symmetry": "A2", "relative_intensity": null, "raman_active": true, "kinetic_energy": "O 97%", "motion": "stretches Y–O"}, {"frequency_cm-1": 442, "symmetry": "B2 (∥ b)", "relative_intensity": 4, "raman_active": true, "kinetic_energy": "O 97%", "motion": "stretches Y–O"}, {"frequency_cm-1": 477, "symmetry": "A1 (∥ c)", "relative_intensity": 58, "raman_active": true, "kinetic_energy": "O 87%", "motion": "stretches Y–O"}, {"frequency_cm-1": 510, "symmetry": "B1 (∥ a)", "relative_intensity": 2, "raman_active": true, "kinetic_energy": "O 97%", "motion": "stretches Y–O"}, {"frequency_cm-1": 523, "symmetry": "B2 (∥ b)", "relative_intensity": 4, "raman_active": true, "kinetic_energy": "O 98%", "motion": "stretches Y–O"}, {"frequency_cm-1": 536, "symmetry": "B1 (∥ a)", "relative_intensity": 0, "raman_active": true, "kinetic_energy": "O 97%", "motion": "stretches Y–O"}, {"frequency_cm-1": 564, "symmetry": "A1 (∥ c)", "relative_intensity": 0, "raman_active": true, "kinetic_energy": "O 95%", "motion": "stretches Y–O"}]}, "structure": {"cell": {"a": 8.155, "b": 3.775, "c": 12.082}, "sites": [["Y", "2a", 0, 0, 0], ["Y", "2b", 0.5, 0, 0.0175], ["Y", "4c", 0.2358, 0, 0.6865], ["O", "2a", 0, 0, 0.5925], ["O", "2b", 0.5, 0, 0.6198], ["O", "4c", 0.2449, 0, 0.0854], ["S", "2a", 0, 0, 0.3172], ["S", "4c", 0.3683, 0, 0.3521]], "relaxed_in": "r²SCAN", "starting_structure": "a calculated one, made by putting other elements into a structure from the Materials Project or the Crystallography Open Database and relaxing it with the learned potential PET-OMat"}, "ground_state": {"method": "r²SCAN", "program": "dft", "energy_above_hull_meV_per_atom": 27, "magnetic_order": "none"}, "notes_on_the_results": {"notes": ["The Born charges, as means over directions and each element's atoms, are 3.86 for Y, −2.63 for O and −1.64 for S. A line's dipole needn't follow from the mean Born charges, since their principal values run from −3.74 to −0.13 for S."]}, "run_times": {"this_property": ["r²SCAN DFPT Γ-point phonons, permittivity and Born charges with their ground state (11 atoms, 96 k-points, further k-points of its own for the field's response): 2.3 min on 16 vCPUs (Intel Xeon)."]}}